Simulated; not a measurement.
{"formula": "Sr4Al6O12S", "space_group": "I-43m", "property": "infrared spectrum", "method": {"name": "r²SCAN, from the harmonic vibrations at Γ and the Born charges", "program": "dft", "known_error": "In our tests of r²SCAN on 200 measured infrared and Raman lines of 41 crystals, half of the frequencies were within 1.6% and nine in ten within 7%, soft ones worst, but no intensity was compared with a measurement."}, "notes": ["By symmetry, the optical modes are 3A1 + 5E, seen in Raman spectra alone; 10T2, seen in both Raman and infrared spectra; and 2A2 + 7T1, seen in neither.", "Only a few kinds of bond are examined in naming a mode's motion, so it may also stretch others.", "The lines are at their harmonic, transverse frequencies. Stability away from Γ wasn't calculated. Intensities are areas, averaged over directions and for a mole of the formula as it's written. A relative one has the largest as 100, and is null where symmetry forbids the line. Only the main shares of the kinetic energy are given.", "The remaining notes are on the crystal's structure and ground state.", "The gap in r²SCAN is typically 20 to 30% too narrow, by our tests."], "values": {"infrared_active_lines": 10, "strongest_line_cm-1": 859, "its_intensity_km_per_mol": 6572, "total_intensity_km_per_mol": 12716, "highest_polar_longitudinal_frequency_cm-1": 928, "lines": [{"frequency_cm-1": 41, "symmetry": "T1", "relative_intensity": null, "raman_active": false, "kinetic_energy": "Sr 58%, O 33%"}, {"frequency_cm-1": 63, "symmetry": "T2", "relative_intensity": 6, "raman_active": true, "kinetic_energy": "O 60%, Sr 32%"}, {"frequency_cm-1": 109, "symmetry": "A1", "relative_intensity": null, "raman_active": true, "kinetic_energy": "Sr 82%, O 18%"}, {"frequency_cm-1": 119, "symmetry": "T2", "relative_intensity": 0, "raman_active": true, "kinetic_energy": "Sr 65%"}, {"frequency_cm-1": 120, "symmetry": "E", "relative_intensity": null, "raman_active": true, "kinetic_energy": "Sr 99%"}, {"frequency_cm-1": 175, "symmetry": "T1", "relative_intensity": null, "raman_active": false, "kinetic_energy": "O 59%, Sr 26%"}, {"frequency_cm-1": 181, "symmetry": "T2", "relative_intensity": 0, "raman_active": true, "kinetic_energy": "O 35%, Sr 26%, S 26%"}, {"frequency_cm-1": 194, "symmetry": "T2", "relative_intensity": 15, "raman_active": true, "kinetic_energy": "S 57%, Sr 24%, O 16%"}, {"frequency_cm-1": 195, "symmetry": "A2", "relative_intensity": null, "raman_active": false, "kinetic_energy": "Al 75%, O 25%"}, {"frequency_cm-1": 223, "symmetry": "A1", "relative_intensity": null, "raman_active": true, "kinetic_energy": "O 83%, Sr 17%"}, {"frequency_cm-1": 250, "symmetry": "T1", "relative_intensity": null, "raman_active": false, "kinetic_energy": "O 56%, Al 32%"}, {"frequency_cm-1": 284, "symmetry": "E", "relative_intensity": null, "raman_active": true, "kinetic_energy": "O 88%"}, {"frequency_cm-1": 289, "symmetry": "T2", "relative_intensity": 0, "raman_active": true, "kinetic_energy": "O 92%"}, {"frequency_cm-1": 389, "symmetry": "T1", "relative_intensity": null, "raman_active": false, "kinetic_energy": "O 49%, Al 48%"}, {"frequency_cm-1": 395, "symmetry": "T2", "relative_intensity": 34, "raman_active": true, "kinetic_energy": "O 57%, Al 42%"}, {"frequency_cm-1": 407, "symmetry": "T2", "relative_intensity": 7, "raman_active": true, "kinetic_energy": "O 74%, Al 23%"}, {"frequency_cm-1": 436, "symmetry": "A1", "relative_intensity": null, "raman_active": true, "kinetic_energy": "O 99%"}, {"frequency_cm-1": 449, "symmetry": "E", "relative_intensity": null, "raman_active": true, "kinetic_energy": "O 85%"}, {"frequency_cm-1": 520, "symmetry": "E", "relative_intensity": null, "raman_active": true, "kinetic_energy": "Al 62%, O 38%"}, {"frequency_cm-1": 521, "symmetry": "T1", "relative_intensity": null, "raman_active": false, "kinetic_energy": "Al 51%, O 49%"}, {"frequency_cm-1": 634, "symmetry": "T2", "relative_intensity": 18, "raman_active": true, "kinetic_energy": "Al 74%, O 26%", "motion": "stretches Al–O"}, {"frequency_cm-1": 683, "symmetry": "T2", "relative_intensity": 13, "raman_active": true, "kinetic_energy": "Al 73%, O 27%", "motion": "stretches Al–O"}, {"frequency_cm-1": 825, "symmetry": "A2", "relative_intensity": null, "raman_active": false, "kinetic_energy": "O 75%, Al 25%", "motion": "stretches Al–O"}, {"frequency_cm-1": 859, "symmetry": "T2", "relative_intensity": 100, "raman_active": true, "kinetic_energy": "O 74%, Al 26%", "motion": "stretches Al–O"}, {"frequency_cm-1": 884, "symmetry": "T1", "relative_intensity": null, "raman_active": false, "kinetic_energy": "O 74%, Al 26%", "motion": "stretches Al–O"}, {"frequency_cm-1": 907, "symmetry": "E", "relative_intensity": null, "raman_active": true, "kinetic_energy": "O 88%", "motion": "stretches Al–O"}, {"frequency_cm-1": 930, "symmetry": "T1", "relative_intensity": null, "raman_active": false, "kinetic_energy": "O 79%, Al 20%", "motion": "stretches Al–O"}]}, "structure": {"cell": {"a": 9.273}, "sites": [["Sr", "8c", 0.1848, 0.1848, 0.1848], ["Al", "12d", 0.25, 0.5, 0], ["O", "24g", 0.1521, 0.1521, 0.4474], ["S", "2a", 0, 0, 0]], "relaxed_in": "r²SCAN", "starting_structure": "a calculated one from the Materials Project"}, "ground_state": {"method": "r²SCAN", "program": "dft", "energy_above_hull_meV_per_atom": 9, "magnetic_order": "none"}, "notes_on_the_results": {"notes": ["The Born charges, as means over directions and each element's atoms, are 2.26 for Sr, 2.47 for Al, −1.83 for O and −1.93 for S. A line's dipole needn't follow from the mean Born charges, since their principal values run from −2.33 to −1.31 for O. A flat surface's strongest phonon polariton, at which the permittivity is −1, lies at 907 cm⁻¹."]}, "run_times": {"this_property": ["r²SCAN DFPT Γ-point phonons, permittivity and Born charges with their ground state (23 atoms, 3×3×3 k-mesh, further k-points of its own for the field's response): 53 s on 16 vCPUs (AMD EPYC)."]}}